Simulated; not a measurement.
{"formula": "Tl2Np2O7", "space_group": "C2/m", "property": "Mössbauer parameters", "of": {"nucleus": "237Np"}, "method": {"name": "r²SCAN", "program": "dft", "known_error": "In our tests its isomer shifts missed 6 measured ones by 6 mm/s on average, of a range of 92."}, "notes": ["The parameters are for atoms at rest. They are calculated with harder PAW data than usual. Velocities are for the γ ray of 59.54 keV. They are calculated without the U, on the structure and in the magnetic order that r²SCAN+U gave. The coupling is eQVzz, for the ground level's tabulated quadrupole moment Q of +3886 mb (Stone, IAEA, INDC(NDS)-0833, 2021).", "The isomer shift is against NpAl₂, from the density at the nucleus by a straight line that is fitted to the measured shifts of 6 sites. So few sites, of which only one is in a metal, make the known error itself unsure. The one of Np(VI) was missed by 16 mm/s when it was left out of the fit. We haven't compared this nucleus's calculated couplings with measured ones.", "Spin–orbit coupling is left out, which can move the gradients at and beside Tl and Np. In our tests it moved some heavy elements' by next to nothing, and Bi's in Bi₂Se₃ by over half.", "The gradients are those of the magnetic state, whose order, uneven filling of the orbitals or slight distortion can give a site a gradient or an asymmetry that the structure's symmetry forbids.", "The remaining notes are on the crystal's structure and ground state.", "The ground state's moments on neptunium are the spins alone, without the orbital moments that spin–orbit coupling brings. The real moments on neptunium, and their order, may be quite different, or they may vanish.", "With spin–orbit coupling a gap in r²SCAN+U is usually too narrow, so it needn't be nearer the real one than the gap without.", "r²SCAN+U can choose the wrong magnetic order, or give one to a crystal that really has none."], "caution": "The crystal's structure or ground state is in some doubt; see the notes after the results.", "values": {"sites": {"Np": {"isomer_shift_mm_per_s": -52, "quadrupole_coupling_mm_per_s": null}}}, "structure": {"cell": {"a": 14.175, "b": 4.359, "c": 6.78, "beta": 111.61}, "sites": [["Tl", "4i", 0.3891, 0, 0.5568], ["Np", "4i", 0.1492, 0, 0.9964], ["O", "2a", 0, 0, 0], ["O", "4i", 0.1006, 0, 0.7071], ["O", "4i", 0.2008, 0, 0.2903], ["O", "4i", 0.3097, 0, 0.0039]], "relaxed_in": "r²SCAN+U (U = 1 eV on Np)", "starting_structure": "a calculated one, made by putting other elements into a structure from the Materials Project or the Crystallography Open Database and relaxing it with the learned potential PET-OMat"}, "ground_state": {"method": "r²SCAN+U", "program": "dft", "energy_above_hull_meV_per_atom": 28, "magnetic_order": "antiferromagnetic"}, "notes_on_the_results": {"notes": ["At Np the calculation gives a quadrupole coupling eQVzz of +135.72 mm/s, from Vzz = +69.4 towards a neighbouring O and η = 0.33, with Vzz in 10²¹ V/m².", "No quadrupole coupling is given as a value, since the f shell may be partly filled, and this calculation can't be relied on for which of its orbitals are filled.", "No hyperfine field is given, since at Np it usually comes mostly from the 5f electrons' orbital moment, which needs spin–orbit coupling.", "The remaining notes are on the crystal's structure and ground state.", "The crystal lies 28 meV per atom above another structure of this formula, one built by analogy with a form of K₂Np₂O₇, in space group Imma.", "The electrons with a U may settle in several states, and this is the lowest that a search found in this cell."]}, "run_times": {"this_property": ["r²SCAN single point (11 atoms, 48 k-points, spin-polarised): 85 s on 4 vCPUs (Intel Xeon).", "r²SCAN single point (11 atoms, 225 k-points, spin-polarised): 36 s on 16 vCPUs (AMD EPYC).", "r²SCAN single point with electric field gradients (11 atoms, 225 k-points, spin-polarised, 800 eV cutoff): 3.3 min on 16 vCPUs (Intel Xeon).", "Together these used 69 vCPU-minutes."]}}